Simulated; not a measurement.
{"formula": "Bi5Ru2O12", "space_group": "C2/m", "property": "relaxed structure and formation energy", "method": {"name": "r²SCAN", "program": "dft", "known_error": "On oxides and halides in our tests, it missed measured formation enthalpies by 0.07 eV per atom and volumes by 1% on average. Its competing phases and elements may have used any of our builds. Put on one zero, their energies agreed within 0.13 meV per atom in nine of ten, but about one magnetic run in fifty ended in another state."}, "notes": ["A learned potential took the relaxation's first steps, and DFT finished it. No distortion of lower symmetry was looked for, except any that an order of spins or orbitals brings, so the crystal may be unstable against one.", "The values with spin–orbit coupling rest on a further run, with no atom moved and the spins started along c. All the others leave it out. In our tests on four compounds of Pb, formation energies lay 0.12 eV per atom below measured enthalpies on average without the coupling, and 0.03 below with it.", "The hull is built from a list of measured and predicted phases of these elements, in the same method. Most of those were relaxed by a learned potential and then loosely by DFT, which in a few left the potential's cell as it was.", "In our tests the cohesive energies of 22 transition metals missed by 0.4 eV per atom on average, and a compound carries its elements' errors in proportion.", "Without spin–orbit coupling, which lowers free atoms of Tl, Pb, Bi and Po, the cohesive energy is too high.", "A label such as Bi1 counts that element's sites, in the structure's order.", "The formation energy is relative to rhombohedral Bi, hcp Ru and O₂ molecules.", "Our list of phases has no other structure of this formula, so none was compared.", "Its gap is called direct or indirect in the zone of the magnetic cell, which is twice as large as the crystal's primitive cell and folds its bands.", "The magnetic orders were compared without spin–orbit coupling, which is strong on Ru, and can change which is lowest.", "r²SCAN can choose the wrong magnetic order, or give one to a crystal that really has none."], "caution": "Some of these results are doubtful; see the notes after them.", "structure": {"cell": {"a": 12.797, "b": 5.94, "c": 7.562, "beta": 107.76}, "sites": [["Bi", "2a", 0, 0, 0], ["Bi", "4i", 0.3051, 0, 0.1466], ["Bi", "4i", 0.3063, 0, 0.6701], ["Ru", "4h", 0, 0.2359, 0.5], ["O", "4i", -0.0025, 0, 0.6851], ["O", "4i", 0.4988, 0, 0.6689], ["O", "8j", 0.1542, 0.2509, 0.0813], ["O", "8j", 0.1596, 0.2522, 0.5887]], "relaxed_in": "r²SCAN", "before_relaxation": {"source": "a calculated one from the Alexandria database", "space_group": "C2/m", "cell": {"a": 12.857, "b": 5.982, "c": 7.61, "beta": 107.07}, "sites": [["Bi", "2a", 0, 0, 0], ["Bi", "4i", 0.3059, 0, 0.1438], ["Bi", "4i", 0.3067, 0, 0.6647], ["Ru", "4h", 0, 0.2356, 0.5], ["O", "4i", 0.0002, 0, 0.6871], ["O", "4i", 0.499, 0, 0.6727], ["O", "8j", 0.1544, 0.2504, 0.0778], ["O", "8j", 0.1608, 0.2569, 0.5806]]}}, "values": {"formation_energy_eV_per_atom": -1.23, "energy_above_hull_meV_per_atom": 22, "cohesive_energy_eV_per_atom": 4.29, "band_gap_eV": 0.74, "gap_is_direct": false, "least_direct_gap_eV": 0.78, "density_g_per_cm3": 8.73, "volume_Å3_per_atom": 14.4, "magnetic_order": "antiferromagnetic", "kind_of_order_is_decided_in_this_method": true, "net_moment_μB_per_formula_unit": 0.0, "formation_energy_with_spin_orbit_eV_per_atom": -1.098, "band_gap_with_spin_orbit_eV": 0.65, "dimensions_of_bonding": 3, "is_polar": false, "nearest_neighbours_Å": {"Ru–O": 1.95, "Bi–O": 2.32}, "neighbours": {"Bi1": "6 O (2 at 2.37 and 4 at 2.40 Å) [BiO₆ octahedron, angles 77 to 103°]", "Bi2 and Bi3": "7 O at 2.32 to 2.59 Å", "Ru": "6 O (2 at 1.95, 2 at 1.99 and 2 at 2.03 Å) [RuO₆ octahedron, angles 79 to 96°]", "O1": "2 Ru at 1.99 Å (90° apart) and 1 Bi at 2.37 Å", "O2": "2 Ru at 2.03 Å (101° apart) and 2 Bi at 2.47 Å", "O3": "4 Bi at 2.32 to 2.44 Å", "O4": "1 Ru at 1.95 Å and 3 Bi (1 at 2.33, 1 at 2.41 and 1 at 2.59 Å)"}, "shortest_distances_of_other_pairs_Å": {"Ru–Ru": 2.8, "Bi–Ru": 3.43, "Bi–Bi": 3.61}, "lowest_mixture_of_other_formulas": [{"formula": "Bi3Ru3O11", "space_group": "Pn-3", "share_of_atoms": 0.447, "formation_energy_eV_per_atom": -1.236, "structure_is_from": "the Materials Project"}, {"formula": "Bi2O3", "space_group": "P2_1/c", "share_of_atoms": 0.307, "formation_energy_eV_per_atom": -1.284, "structure_is_from": "the Materials Project"}, {"formula": "Bi7Ru3O18", "space_group": "Cm", "share_of_atoms": 0.246, "formation_energy_eV_per_atom": -1.242, "structure_is_by_analogy": true}], "energy_above_that_mixture_meV_per_atom": 22}, "notes_on_the_results": {"notes": ["Through its 6 O, Bi1 shares edges with 2 Bi, and corners with 8 Bi (Bi–O–Bi 122 to 124°) and 4 Ru. Through its 7 O, Bi2 shares edges with 7 Bi and 2 Ru, and corners with 3 Bi. Through its 7 O, Bi3 shares edges with 6 Bi and 2 Ru, and corners with 3 Bi and 2 Ru. Through its 6 O, Ru shares edges with 4 Bi and 2 Ru, and corners with 4 Bi.", "The relaxed crystal is itself among the listed phases, one from Alexandria.", "Spin–orbit coupling changes the gap by at most a third, and on average narrows the direct gaps by under a third of the least one, so the bands are taken not to be inverted by it. Its band edges weren't searched for again with spin–orbit coupling, so its gap with that may be too wide.", "Without a U, the gap in r²SCAN of a compound with moments on an open d shell can be several times too narrow."]}, "run_times": {"relaxation_and_ground_state": ["The learned potential PET-MAD, first guess at the structure, which DFT may not use (19 atoms): 12 s on 4 vCPUs (Intel Xeon).", "r²SCAN single point, 2 runs (19 atoms): 9 s (72 k-points, light settings) and 31 s (36 k-points, spin-polarised) on 4 vCPUs.", "r²SCAN single point, 20 runs (spin-polarised): from 7 s (19 atoms, 72 k-points, light settings) to 39 s (38 atoms, 80 k-points) on 16 vCPUs (AMD EPYC), summing to 5.7 min.", "r²SCAN relaxation, 5 runs: from 13 s (19 atoms, 72 k-points, 12 steps) to 75 s (38 atoms, 32 k-points, spin-polarised, 8 steps) on 16 vCPUs (AMD EPYC), summing to 3.1 min.", "r²SCAN single point with band energies, 4 runs (38 atoms, spin-polarised): from 28 s (24 k-points, bands at 12 k-points) to 2.1 min (80 k-points, bands at 144 k-points) on 16 vCPUs, summing to 4.8 min.", "r²SCAN+SOC single point with band energies (38 atoms, 24 k-points, bands at 12 k-points): 6.6 min on 16 vCPUs (AMD EPYC).", "Together these used 5.4 vCPU-hours."]}}